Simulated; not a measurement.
{"material": "monolayer SnSe on Ni(100)", "family": "contacts to monolayer semiconductors", "design": {"channel": "SnSe", "contact": "Ni", "face": "(100)"}, "method": "r²SCAN+rVV10 with PAW at 420 eV and 0.1 eV of Gaussian smearing relaxes one sheet on a slab at least 6.5 Å thick, from a structure that the learned potential PET-MAD has chosen and relaxed. A metal's values are the mean of two thicknesses. The free sheet's band edges are HSE06's, with spin–orbit shifts from r²SCAN in VASP.", "check_against_measurements": {"summary": "Against published spectra of 18 monolayers on clean conductors (such as those of Bruix et al.), hole barriers were 0.20 eV off (root mean square, and 0.64 at worst), and the change from one channel to another 0.13 eV off, while three monolayer transistors' electron barriers (Xing et al. and Liu et al.) were 0.16 to 0.63 eV under the calculated ones. The change from one contact to another is much less sure: in those spectra it was 0.23 eV off, no better than predicting no change (0.20), and in devices, mostly of thicker flakes that were calculated as one sheet, it was 0.34 eV off against 0.42, a gain that rests on one laboratory's series, with only 5 of 14 large calculated changes measured at half their size or more. One more measured contact gave no result, as its relaxation didn't settle. A later comparison, with one spectrum each of MoSSe, WSSe, PtTe₂, phosphorene, arsenene and PbI₂ (such as that of Sakano et al.), was worse: their hole barriers were 0.38 eV off (0.73 for phosphorene), and a change of channel 0.41 eV, against 0.73 for predicting none. Beyond those, only the dichalcogenides of Mo and W, PtSe₂, InSe and GaSe were compared. The other properties, the metallic compounds and most of the other contacts weren't.", "properties": {"electron barrier": {"bar": "missed, with an error of 0.23 eV in a change of contact in spectra, against 0.20 for predicting no change, though it met the bar in devices and, over all the spectra, for a change of channel", "least_change_taken_as_resolved": "0.45 eV"}, "hole barrier": {"bar": "missed, with an error of 0.23 eV in a change of contact in spectra, against 0.20 for predicting no change, though it met the bar in devices and, over all the spectra, for a change of channel", "least_change_taken_as_resolved": "0.45 eV"}}, "failed": {"a barrier's change between two contacts, against spectra": "an error in a change of 0.23 eV, against a bar of 0.40 and 0.20 for predicting no change, though it beat that against devices"}}, "no_result": "The electrons did not reach self-consistency.", "run_times": ["starting structure from the learned potential PET-MAD, 2 runs (119 to 138 atoms): 183 to 197 s each on 16 vCPUs (AMD EPYC).", "r²SCAN+rVV10 relaxation in our DFT code, 4 runs (119 to 138 atoms): 5,439 to 6,569 s each on 60 vCPUs (AMD EPYC, Intel Xeon).", "a step, with no result, 2 runs: 9,355 to 14,025 s each on 60 vCPUs (Intel Xeon).", "r²SCAN+rVV10 single point in our DFT code, 2 runs (119 to 138 atoms): 4,276 to 10,093 s each on 60 vCPUs (AMD EPYC, Intel Xeon)."]}